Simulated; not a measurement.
{"formula": "CuZnPdO4", "space_group": "Imma", "property": "relaxed structure and formation energy", "method": {"name": "r²SCAN+U (U = 3 eV on Cu)", "program": "dft", "known_error": "On oxides, oxysalts and halides of mono- and divalent Cu in our tests, each left out of the fit of its elements' energies, it missed measured formation enthalpies by 0.02 eV per atom on average. Its competing phases and elements may have used one too. Put on one zero, their energies agreed within 0.13 meV per atom in nine of ten, but about one magnetic run in fifty ended in another state."}, "notes": ["A learned potential took the relaxation's first steps, and DFT finished it. No distortion of lower symmetry was looked for, except any that an order of spins or orbitals brings, so the crystal may be unstable against one.", "The hull is built from a list of measured and predicted phases of these elements, in the same method. Most of those were relaxed by a learned potential and then loosely by DFT, which in a few left the potential's cell as it was.", "The energies of the metals with a U, and of O₂, F₂ and Cl₂, each have a shift that is fitted to measured formation enthalpies.", "A label such as O1 counts that element's sites, in the structure's order.", "Our list of phases has no other structure of this formula, so none was compared.", "Its gap is called direct or indirect in the zone of the magnetic cell, which is twice as large as the crystal's primitive cell and folds its bands.", "In our tests on ten oxides and oxychlorides of divalent Cu, the gap in r²SCAN with a U missed measured ones by 0.4 eV on average, and was from 1.0 too narrow to 0.4 too wide.", "r²SCAN+U can choose the wrong magnetic order, or give one to a crystal that really has none.", "Where Cu is beyond divalent, the gap and the moments can be false: r²SCAN with a U gave both to LaCuO₃, whose films are paramagnetic metals (Wang et al., arXiv:2504.07369, 2025)."], "caution": "Some of these results are doubtful; see the notes after them.", "values": {"formation_energy_eV_per_atom": -0.999, "energy_above_hull_meV_per_atom": 0, "band_gap_eV": 0.82, "gap_is_direct": false, "least_direct_gap_eV": 1.06, "density_g_per_cm3": 6.52, "volume_Å3_per_atom": 10.89, "magnetic_order": "antiferromagnetic", "kind_of_order_is_decided_in_this_method": true, "net_moment_μB_per_formula_unit": 0.0, "dimensions_of_bonding": 3, "is_polar": false, "nearest_neighbours_Å": {"Cu–O": 1.97, "Zn–O": 1.97, "Pd–O": 2.01}, "neighbours": {"Cu": "6 O (4 at 1.97 and 2 at 2.36 Å) [CuO₆ octahedron, uneven bonds, angles 81 to 99°]", "Zn": "4 O (2 at 1.97 and 2 at 1.99 Å) [ZnO₄ tetrahedron, angles 99 to 113°]", "Pd": "6 O at 2.01 Å [PdO₆ octahedron, angles 84 to 96°]", "O1": "1 Zn at 1.97 Å, 2 Cu at 1.97 Å and 1 Pd at 2.01 Å", "O2": "1 Zn at 1.99 Å, 2 Pd at 2.01 Å and 1 Cu at 2.36 Å"}, "shortest_distances_of_other_pairs_Å": {"Cu–Cu": 2.85, "Pd–Pd": 2.98, "Cu–Pd": 3.05, "Zn–Zn": 3.3, "Cu–Zn": 3.41, "Zn–Pd": 3.42}, "lowest_mixture_of_other_formulas": [{"formula": "Zn2PdO4", "space_group": "P4_122", "share_of_atoms": 0.4, "formation_energy_eV_per_atom": -1.264, "structure_is_from": "Alexandria"}, {"formula": "CuO", "space_group": "C2/c", "share_of_atoms": 0.286, "formation_energy_eV_per_atom": -0.813, "structure_is_from": "the Materials Project"}, {"formula": "ZnPd3O6", "space_group": "Cmmm", "share_of_atoms": 0.286, "formation_energy_eV_per_atom": -0.86, "structure_is_by_analogy": true}, {"formula": "O2", "share_of_atoms": 0.029}], "energy_above_that_mixture_meV_per_atom": -16}, "structure": {"cell": {"a": 5.699, "b": 5.957, "c": 8.983}, "sites": [["Cu", "4c", 0.25, 0.25, 0.25], ["Zn", "4e", 0, 0.25, 0.6568], ["Pd", "4a", 0, 0, 0], ["O", "8h", 0, 0.0257, 0.223], ["O", "8i", 0.2351, 0.25, 0.9869]], "relaxed_in": "r²SCAN+U (U = 3 eV on Cu)", "before_relaxation": {"source": "a calculated one from the Alexandria database", "space_group": "Imma", "cell": {"a": 5.748, "b": 6.048, "c": 9.196}, "sites": [["Cu", "4c", 0.25, 0.25, 0.25], ["Zn", "4e", 0, 0.25, 0.6581], ["Pd", "4a", 0, 0, 0], ["O", "8h", 0, 0.0295, 0.2221], ["O", "8i", 0.2373, 0.25, 0.986]]}}, "notes_on_the_results": {"notes": ["The formation energy is relative to Cu's fitted energy, hcp Zn, fcc Pd (ferromagnetic in r²SCAN, unlike the real metal; the moments lower it by about 10 meV per atom) and O₂'s fitted energy.", "Occupations of the d shells' natural orbitals, out of 1 for each spin, with U = 3 eV on Cu: Cu, majority 1.00 × 3, 0.99 × 2 and minority 1.00, 0.99 × 3, 0.34.", "The electrons with a U may settle in several states, and this is the lowest that a search found in this cell."]}, "run_times": {"relaxation_and_ground_state": ["The learned potential PET-MAD, first guess at the structure, which DFT may not use (14 atoms): 15 s on 4 vCPUs (AMD EPYC).", "r²SCAN+U single point, 8 runs: from 14 s (14 atoms, 5×5×5 k-mesh, light settings) to 30 s (28 atoms, 18 k-points, spin-polarised, light settings) on 4 vCPUs (AMD EPYC), summing to 2.9 min.", "r²SCAN+U single point, 11 runs (spin-polarised): from 12 s (28 atoms, 64 k-points, light settings) to 86 s (28 atoms, 192 k-points) on 16 vCPUs (AMD EPYC), summing to 5.4 min.", "r²SCAN+U search for the lowest filling of the orbitals, 2 runs (spin-polarised, light settings): 34 s (28 atoms, 8 k-points) and 57 s (14 atoms, 16 k-points) on 4 vCPUs (AMD EPYC).", "r²SCAN+U relaxation (14 atoms, 5×5×5 k-mesh, spin-polarised, 6 steps): 12 s on 16 vCPUs (AMD EPYC).", "r²SCAN+U single point with band energies, 3 runs (28 atoms, 192 k-points, spin-polarised): from 57 s (bands at 24 k-points) to 1.9 min (bands at 150 k-points) on 16 vCPUs (AMD EPYC), summing to 3.9 min.", "Together these used 2.9 vCPU-hours."]}}